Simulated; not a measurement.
{"formula": "Cs2RbSnSb2", "space_group": "Ibam", "property": "optical response and colour of a metal", "method": {"name": "r²SCAN+rVV10", "program": "dft", "known_error": "In our tests on 21 metals, its reflectance near 633 nm missed the measured one by 4 percentage points in the median, but by 19 to 28 in copper, TiN and AuAl₂, and in an earlier test by 38 in VN."}, "notes": ["The spectrum is that of independent particles, without local fields or spin–orbit coupling. The free electrons' damping isn't calculated, but taken as 0.1 eV. The transitions between bands are smeared by 0.1 eV, and their lifetimes, which would smooth peaks and dips, are left out.", "A reflectance is a flat surface's at normal incidence, and the colour is that of its mirror reflection in daylight. They and ε are means over polarisations. The film is free-standing and has that mean ε, and the sunlight is AM1.5G. The sphere is far smaller than the wavelength, and a value for a range is a mean over photon energy. The dip is the lowest clear local minimum from 390 to 750 nm, and its place is only rough.", "The lowest plasmon is taken as the first energy at which ε₁ rises through zero with an ε₂ under 2, or under 5 if that zero is sharp. The strongest peak of energy loss can lie far higher."], "values": {"unscreened_plasma_energy_of_free_electrons_eV": 1.68, "least_unscreened_plasma_energy_over_polarisations_eV": 0.48, "polarisation_of_plasmon_and_onset": "along c", "lowest_plasmon_eV": 0.81, "interband_onset_eV": 0.98, "width_of_clear_window_above_plasmon_eV": 0.16, "reflectance_percent": {"450 nm": 37, "550 nm": 33, "633 nm": 27, "650 nm": 27}, "permittivity_at_633_nm": {"ε1": 6.6, "ε2": 5.5}, "dip_in_reflectance": {"wavelength_nm": 610, "reflectance_percent": 27}, "interband_ε2": {"0.5 eV": 0.27, "0.75 eV": 0.11, "1 eV": 2.0, "1.25 eV": 6.6, "1.5 eV": 5.8, "2 eV": 4.9, "3 eV": 11, "5 eV": 4.7}, "colour_CIELAB": {"L*": 63, "a*": -5, "b*": -7, "C*": 8}, "sunlight_absorbed_by_an_opaque_piece_percent": 68, "daylight_through_a_10_nm_film_percent": 49, "width_of_hyperbolic_range_eV": 0.45, "absorption_of_a_small_sphere_in_water_um2_per_um3": {"400 to 700 nm": 12, "700 to 1350 nm": 4.4}, "mean_interband_ε2_from_800_to_2500_nm": 3.1}, "structure": {"cell": {"a": 8.336, "b": 16.845, "c": 7.636}, "sites": [["Cs", "8j", 0.2412, 0.3272, 0], ["Rb", "4a", 0, 0, 0.25], ["Sn", "4b", 0.5, 0, 0.25], ["Sb", "8j", 0.1931, 0.5998, 0]], "relaxed_in": "r²SCAN+rVV10", "starting_structure": "a calculated one from the Alexandria database"}, "ground_state": {"method": "r²SCAN+rVV10", "program": "dft", "energy_above_hull_meV_per_atom": 75, "magnetic_order": "none"}, "notes_on_the_results": {"notes": ["The free electrons' plasma energy is 1.68 eV (0.9 along a, 0.5 along b and 2.7 along c). The plasmon is given for light polarised along c, where the crystal conducts best. With the transitions between bands, the lowest plasmon lies at 0.81 eV, where that polarisation's ε₁ rises through zero and ε₂, with the free electrons' part, is 1.7. By axis, the lowest plasmons are: none under 8 eV (a zero at 0.28 eV is too damped) along a, 7.11 eV (a zero at 0.11 eV is too damped) along b and 0.81 eV along c.", "Up to 8 eV, the mean ε₂ of the transitions between bands has local peaks of 6.6 at 1.8 eV and 11 at 3.0 eV. For light polarised along c, the ε₂ of the transitions between bands first reaches 1 at 0.98 eV. It stays under 1 from the plasmon up to 0.98 eV, which is a clear window of 0.16 eV.", "At 633 nm, by axis, ε is 7.5 + 2.1i along a, 5.6 + 3.5i along b and 6.7 + 11i along c. Depending on the polarisation, it reflects 23% along a, 21% along b and 38% along c, a contrast of 17 points.", "Between 0.5 and 5 eV, a small sphere of it in water absorbs with its most prominent peak at 0.72 eV, where its cross-section for each volume is 13 μm² per μm³ and ε is −3.4 + 2.1i for the polarisation that absorbs most. By 5 eV that cross-section has risen further, to 108. The sphere's plasmon needs ε₁ near −3.5 and a small ε₂.", "From 0.3 eV, the lowest energy that is looked at, to 0.75 eV the crystal is hyperbolic: ε₁ is negative for one polarisation and positive for another, and in both larger in size than ε₂. The loss matters least at 0.49 eV, where ε is 6.6 + 0.87i along a, 9.4 + 0.76i along b and −20 + 6.1i along c. Its upper end is set by the negative ε₁, and just beyond it ε is −1.8 + 1.8i along c."]}, "run_times": {"this_property": ["r²SCAN+rVV10 single point with independent-particle optics (12 atoms, 128 k-points, 211 bands, k·p interpolation between the k-points): 95 s on 16 vCPUs (Intel Xeon)."]}}